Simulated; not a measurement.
{"formula": "Sc8InAl2", "space_group": "Immm", "property": "Bader charges", "method": {"name": "r²SCAN, with Bader's analysis of the density", "program": "our DFT code", "known_error": "In our tests on over 100 crystals, our DFT code's and VASP's mean charges of an element differed by 0.01 e in the median, and by about 0.3 e at most, in perchlorates, where our DFT code's match a calculation with all the electrons."}, "notes": ["Sites are numbered by element in the order of the structure's list, and are given only where an element's atoms differ by 0.05 e or more.", "A Bader charge is not an oxidation state: in a salt it's usually smaller, and in an alloy it also counts how the atoms share the space.", "Our own script averages the atoms' charges, and gives any maximum of the density on a bond between two like atoms of a non-metal or metalloid to those atoms.", "Electrons between the atoms, as in an electride, count as an atom's unless the density has a maximum there.", "The remaining notes are on the crystal's structure and ground state.", "r²SCAN can give a metal moments that are too large, or that the real one lacks, and can choose the wrong order."], "values": {"mean_charges_e": {"Sc": 1.02, "In": -2.68, "Al": -2.73}, "charges_of_unlike_sites_e": {"Sc1": 0.88, "Sc2": 0.93, "Sc3": 1.13}, "mean_basin_volumes_Å3": {"Sc": 16.2, "In": 42.0, "Al": 39.2}}, "structure": {"cell": {"a": 4.708, "b": 7.562, "c": 14.042}, "sites": [["Sc", "4g", 0, 0.3011, 0], ["Sc", "4i", 0, 0, 0.1514], ["Sc", "8l", 0, 0.2155, 0.3429], ["In", "2b", 0, 0.5, 0.5], ["Al", "4j", 0.5, 0, 0.3078]], "relaxed_in": "r²SCAN", "starting_structure": "a calculated one from the Alexandria database"}, "ground_state": {"method": "r²SCAN", "program": "our DFT code", "energy_above_hull_meV_per_atom": 80, "magnetic_order": "antiferromagnetic"}, "run_times": {"this_property": ["Our DFT code, r²SCAN single point with Bader charges (22 atoms, 216 k-points, spin-polarised): 87 s on 16 vCPUs (AMD EPYC)."]}}